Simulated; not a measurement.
{"formula": "ScCd7", "space_group": "Cmcm", "property": "plasma frequency and Fermi velocity", "method": {"name": "r²SCAN", "program": "The DFT code and BoltzTraP2 26.3.1", "known_error": "In our tests on 28 metals, its plasma frequencies missed the measured ones by 13% in the median and were mostly too high, most of all in the magnets Fe and FeSn, at 1.7 and 2.6 times the measured."}, "notes": ["BoltzTraP2 interpolated the bands from 1859 irreducible k-points. The sums over the Fermi surface are at 300 K, without spin–orbit coupling. The plasma frequency is Drude's, unscreened. All electrons are taken to have one mean free path λ, which isn't calculated. Correlations that make electrons heavier are left out."], "values": {"plasma_frequency_eV": 4.33, "rms_fermi_velocity_1e5_m_per_s": 6.08, "resistivity_times_mean_free_path_1e-16_ohm_m2": 17.5, "lowest_plasma_frequency_eV": 4.25, "highest_plasma_frequency_eV": 4.46, "resistivity_times_mean_free_path_along_best_axis_1e-16_ohm_m2": 16.8, "resistivity_times_mean_free_path_along_worst_axis_1e-16_ohm_m2": 18.3}, "structure": {"cell": {"a": 7.328, "b": 10.053, "c": 9.311}, "sites": [["Sc", "4c", 0, 0.0219, 0.25], ["Cd", "4c", 0, 0.5872, 0.25], ["Cd", "8e", 0.2899, 0, 0], ["Cd", "8f", 0, 0.209, 0.5179], ["Cd", "8g", 0.2019, 0.3005, 0.25]], "relaxed_in": "r²SCAN", "starting_structure": "a calculated one from the Materials Project"}, "ground_state": {"method": "r²SCAN", "program": "dft", "energy_above_hull_meV_per_atom": 0, "magnetic_order": "none"}, "notes_on_the_results": {"notes": ["The plasma frequency is 4.46 eV along b, 4.27 along c and 4.25 along a, with a root mean square of 4.33. On their own k-mesh, these sums have 0.42 states per eV and atom at the Fermi level.", "The resistivity times λ is 16.8 × 10⁻¹⁶ Ω m² along b, 17.3 along c and 18.3 along a, with a harmonic mean of 17.5."]}, "run_times": {"this_property": ["r²SCAN single point with band energies, 9 runs (16 atoms, 144 k-points): from 16 s (bands at 52 k-points) to 2.9 min (bands at 1,859 k-points) on 16 vCPUs (AMD EPYC), summing to 9.0 min.", "BoltzTraP2, band interpolation and Boltzmann transport, 5 runs (16 atoms): from 4 s (8 bands, 52 irreducible k-points) to 25 s (9 bands, 1,859 irreducible k-points) on 4 vCPUs (AMD EPYC), summing to 53 s.", "Together these used 2.5 vCPU-hours."]}}